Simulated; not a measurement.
{"formula": "Ce2TaNbN6", "space_group": "P2_1/c", "property": "effective masses", "method": {"name": "r²SCAN without spin–orbit coupling or phonons, as the bare bands' conductivity masses, averaged over each edge's carriers at 300 K", "program": "The DFT code and BoltzTraP2 26.3.1", "known_error": "We have no test on f bands, whose masses depend strongly on the functional."}, "notes": ["A carrier's mass is the harmonic mean over directions.", "The distance to the next band is the least at one k-point, among the states within 0.1 eV of the edge.", "Spin–orbit coupling on its heavy atoms can change the masses markedly."], "caution": "Some of these results are doubtful; see the notes after them.", "structure": {"cell": {"a": 5.591, "b": 5.699, "c": 9.717, "beta": 125.11}, "sites": [["Ce", "4e", 0.2567, 0.0455, 0.7501], ["Ta", "2a", 0, 0, 0], ["Nb", "2d", 0.5, 0, 0.5], ["N", "4e", 0.1481, 0.0315, 0.2496], ["N", "4e", 0.2494, 0.6966, 0.0527], ["N", "4e", 0.3551, 0.1956, 0.0528]], "relaxed_in": "r²SCAN", "starting_structure": "a calculated one from the Alexandria database"}, "values": {"electron_mass_mₑ": 0.51, "electron_masses_by_direction_mₑ": {"along b": 0.26, "at 4° from a": 0.73, "at 4° from the normal to the ab plane": 1.4}, "electron_density_of_states_mass_mₑ": 0.57, "effective_density_of_conduction_states_at_300_K_per_cm3": 1.1e+19, "conduction_bottom_at": "Γ", "distance_to_the_next_conduction_band_eV": 0.27, "hole_mass_mₑ": 0.33, "hole_masses_by_direction_mₑ": {"along b": 0.25, "normal to the ab plane": 0.35, "along a": 0.44}, "hole_density_of_states_mass_mₑ": 0.3, "effective_density_of_valence_states_at_300_K_per_cm3": 4.2e+18, "valence_top_at": "Γ", "distance_to_the_next_valence_band_eV": 0.09}, "ground_state": {"method": "r²SCAN", "program": "dft", "energy_above_hull_meV_per_atom": 38, "magnetic_order": "none"}, "notes_on_the_results": {"notes": ["The gap of these bands, 0.44 eV, is well under HSE06's with spin–orbit coupling, 1.02, so a light band's mass is probably too light.", "The conduction band may be cerium's 4f, which r²SCAN misplaces.", "The remaining notes are on the crystal's structure and ground state.", "In r²SCAN, a gap as narrow as this crystal's is often half the real one, or less."]}, "run_times": {"this_property": ["r²SCAN single point with band energies, 6 runs (20 atoms, 96 k-points): from 13 s (bands at 67 k-points) to 31 s (bands at 320 k-points) on 16 vCPUs (Intel Xeon), summing to 2.4 min.", "BoltzTraP2, band interpolation and Boltzmann transport (20 atoms, 8 bands, 702 irreducible k-points): 37 s on 4 vCPUs (AMD EPYC).", "Together these used 41 vCPU-minutes."]}}